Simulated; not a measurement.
{"material": "amorphous SiO₂/largely crystalline HfO₂ with an oxide layer of Sr", "family": "dipole layers between amorphous silica and largely crystalline hafnia", "design": {"dopant": "Sr", "codopant": null, "share": 50}, "added_cations_1e14_per_cm2": {"Sr": 7.26}, "method": "Learned potentials made this structure. NEP89 quenched the two films, and PET-MAD relaxed them, and then, with every mass set to 25 u, melted the middle of the stack at 5000 K, held it at 3200 K for 4.5 ps, cooled it to 1400 K in 9 ps and then to 100 K, and relaxed it. r²SCAN at 500 eV (PAW, Γ point, dipole correction) then relaxed it for up to 12 steps, towards 0.12 eV/Å. Atoms tagged 0 stayed where the potentials put them, and those tagged 2 moved as one body. The undoped stacks' and crystalline oxides' values were calculated beforehand in the DFT code, with the same PAW files. A threshold shift is the vacuum step of a blank, which is the same stack with a layer of HfO₂, less this stack's.", "check_against_measurements": "This method missed its check: for six elements, differences between mean shifts were 0.32 V off, where 0.25 was allowed and predicting no change gives 0.44. That supports a large change's direction, and not its size. The other quantities are unchecked. Measured with Sr alone, in other stacks: the most negative of five caps of unknown dose (Kirsch et al., Applied Physics Letters, 2008), whose shifts were 0.25 to 0.6 V in size (Sivasubramani et al., VLSI Symposium 2007).", "limits": "There is no silicon channel, gate metal or fixed charge, and the layer was put at the interface by hand. The potentials have no explicit long-range electrostatics. PET-MAD's energies favour large dipoles more than r²SCAN's do, so it probably exaggerates differences between layers. The slab's free faces can set its gap. The melt's height is fixed by an assumed volume for each oxide, which the added thickness mostly repeats.", "note": "This is one small glass. Its step scatters from glass to glass by 0.6 to 1.2 V, depending on the layer, so only the mean of many is a prediction. A state's shares are as the DFT code divides it among the atoms, and another division would give other shares.", "zero_of_the_shifts": "The blank only adds HfO₂ to HfO₂, which should shift nothing, yet its vacuum step lies 0.26 ± 0.05 V from that of the stack with no layer, for an unknown cause. So the zero of these shifts is unsure by about that much, and those from the blank were mostly more negative than the measured ones.", "threshold_shift_of_all_cells_V": {"mean": -1.185, "standard_error": 0.085, "cells": 127, "mean_from_the_stack_with_no_layer": -0.909}, "r2SCAN": {"vacuum_step_hafnia_less_silica_eV": -0.002, "slab_gap_eV": 3.864, "highest_filled_state_shares": {"O": 0.95, "Si": 0.0, "Hf": 0.05, "Sr": 0.0}, "lowest_empty_state_shares": {"O": 0.61, "Si": 0.12, "Hf": 0.01, "Sr": 0.26}, "threshold_shift_V": -1.674, "largest_force_left_eV_per_angstrom": 0.121, "dopants": {"Sr": {"effective_coordination_number": 5.05, "oxygen_bond_angstrom": 2.529, "share_of_its_oxygens_on_Si": 0.46, "share_of_its_oxygens_on_Hf": 0.58}}, "Si_O_Si_bridges": 44, "oxygens_on_one_Si": 8, "O_O_bonds": 0}, "structure_from_the_learned_potentials": {"cell_angstrom": [10.5, 10.5, 29.0], "elements": "O O O O Si O O Si Si Si O O Si O O O O Si Si O O O O O Si Si O Si O O O O O Si Si Si O Si Si Si Si O O O O O O Si O O O O O O O O O O Si Si Si O O Si O O Si O O O Si O O O Hf O O Hf O O O Hf O O Hf O Hf Hf O O O O Hf Hf Hf O O O Hf Hf O O O O O O O Hf Hf Hf Hf O O Hf Hf O O O O Hf O O Hf Hf O Hf O Hf O O O Hf O O O O O O Hf O O O O O O O Sr Sr Sr Sr Sr O O O Sr Sr O O Sr O", "tags": "0100101111100111011011101001101010000000011100100110101000010000011011102121121212222122211211122112222222111111122211111211211212121212222212111111111111111111", "positions_angstrom": [[6.782, 2.084, 7.403], [9.226, 8.368, 10.592], [2.41, 1.189, 8.201], [6.141, 0.869, 5.164], [0.55, 5.976, 12.428], [6.708, 7.78, 6.432], [5.308, 7.384, 12.057], [10.334, 0.763, 11.435], [10.167, 5.106, 9.721], [6.047, 8.597, 12.888], [5.67, 0.801, 16.051], [4.824, 8.987, 5.284], [7.979, 6.825, 6.85], [5.553, 8.579, 14.389], [4.67, 6.258, 9.655], [0.71, 5.879, 10.766], [10.348, 5.186, 8.085], [2.386, 0.418, 9.645], [8.355, 7.321, 9.72], [9.706, 1.882, 7.806], [1.254, 0.825, 10.72], [7.733, 8.594, 12.898], [8.73, 5.805, 10.078], [5.014, 4.557, 7.6], [5.059, 10.272, 10.574], [10.426, 5.354, 6.47], [1.465, 5.712, 6.018], [9.449, 3.437, 11.958], [2.136, 9.371, 9.233], [2.702, 5.34, 8.296], [9.94, 3.628, 10.382], [10.083, 3.88, 5.913], [10.181, 2.011, 12.454], [9.359, 0.531, 8.64], [7.016, 2.098, 5.79], [4.957, 0.007, 5.892], [5.346, 5.989, 5.342], [6.513, 0.741, 8.26], [1.21, 9.049, 7.924], [5.143, 7.518, 5.952], [9.977, 2.309, 6.259], [4.719, 8.865, 9.891], [9.941, 9.992, 12.42], [10.144, 4.641, 12.823], [9.336, 6.486, 5.974], [7.905, 10.429, 8.279], [3.698, 0.627, 10.582], [2.366, 6.455, 7.169], [0.948, 1.643, 5.924], [5.721, 9.957, 12.013], [6.069, 0.842, 9.829], [7.331, 5.355, 7.039], [10.048, 7.297, 12.835], [8.602, 1.874, 5.45], [4.191, 3.744, 9.981], [1.222, 7.476, 7.714], [6.362, 3.542, 5.39], [3.753, 7.246, 6.815], [2.174, 0.802, 6.604], [5.315, 7.451, 10.415], [5.979, 4.816, 6.32], [10.334, 9.829, 8.199], [5.356, 10.391, 7.489], [4.13, 4.898, 8.917], [1.809, 9.721, 6.576], [1.75, 6.155, 13.44], [4.991, 1.967, 15.035], [3.577, 0.885, 5.784], [9.261, 0.817, 10.231], [3.363, 1.726, 15.117], [9.229, 8.526, 12.196], [8.545, 7.534, 8.17], [7.626, 5.711, 22.01], [0.735, 7.178, 18.08], [2.374, 6.83, 22.307], [2.389, 7.02, 20.169], [2.372, 4.234, 19.82], [9.376, 1.578, 22.308], [9.821, 9.648, 19.124], [7.624, 8.237, 21.818], [4.058, 1.839, 18.184], [4.124, 4.246, 23.407], [4.116, 2.99, 21.824], [5.875, 8.203, 23.77], [2.374, 1.581, 22.308], [7.614, 7.366, 18.343], [5.876, 6.829, 22.302], [4.124, 9.496, 23.404], [2.377, 5.396, 23.836], [9.458, 1.68, 15.89], [0.878, 1.825, 18.048], [0.621, 8.236, 21.82], [7.876, 8.848, 19.568], [2.494, 0.54, 18.429], [4.143, 3.205, 19.675], [5.878, 5.395, 23.83], [0.623, 2.987, 21.825], [5.988, 9.598, 19.679], [5.907, 0.645, 18.162], [5.876, 1.579, 22.306], [9.375, 2.951, 23.778], [2.372, 8.203, 23.776], [5.875, 0.143, 23.833], [2.376, 0.145, 23.834], [4.124, 0.464, 22.014], [7.624, 2.987, 21.822], [5.836, 4.305, 19.992], [9.371, 6.072, 18.293], [7.472, 3.07, 19.697], [0.682, 2.973, 19.694], [4.212, 8.439, 19.612], [9.187, 6.051, 16.339], [7.708, 10.08, 17.827], [0.624, 9.492, 23.405], [7.625, 9.491, 23.403], [9.376, 0.142, 23.835], [7.12, 2.262, 17.937], [2.366, 9.556, 19.771], [5.686, 7.054, 20.176], [9.826, 0.088, 17.06], [9.452, 7.197, 20.156], [7.626, 0.462, 22.016], [2.392, 5.705, 18.4], [5.857, 5.825, 18.537], [9.374, 8.2, 23.773], [0.738, 8.325, 19.743], [4.196, 4.622, 18.133], [7.626, 4.245, 23.403], [5.87, 1.738, 20.135], [9.374, 5.394, 23.832], [7.858, 4.756, 18.6], [0.626, 4.244, 23.409], [2.368, 1.734, 20.191], [5.874, 2.954, 23.774], [5.436, 3.474, 15.374], [0.626, 0.46, 22.015], [0.627, 5.709, 22.016], [2.374, 2.954, 23.78], [9.377, 6.828, 22.303], [4.116, 8.239, 21.82], [9.328, 2.188, 20.136], [4.124, 5.713, 22.015], [9.45, 9.266, 15.702], [2.023, 5.242, 16.485], [4.172, 9.82, 17.931], [6.864, 7.61, 10.116], [3.724, 9.837, 15.551], [5.659, 2.881, 11.558], [0.557, 7.205, 15.501], [8.038, 0.898, 14.056], [7.416, 7.966, 16.024], [7.923, 3.194, 12.3], [6.196, 5.924, 16.562], [5.668, 1.614, 13.602], [4.193, 5.424, 15.447], [1.26, 2.899, 15.861], [4.024, 7.099, 18.102], [0.172, 4.586, 18.636], [7.658, 3.925, 16.203], [1.424, 10.118, 16.9]]}, "structure_after_r2SCAN": {"cell_angstrom": [10.5, 10.5, 29.0], "elements": "O O O O Si O O Si Si Si O O Si O O O O Si Si O O O O O Si Si O Si O O O O O Si Si Si O Si Si Si Si O O O O O O Si O O O O O O O O O O Si Si Si O O Si O O Si O O O Si O O O Hf O O Hf O O O Hf O O Hf O Hf Hf O O O O Hf Hf Hf O O O Hf Hf O O O O O O O Hf Hf Hf Hf O O Hf Hf O O O O Hf O O Hf Hf O Hf O Hf O O O Hf O O O O O O Hf O O O O O O O Sr Sr Sr Sr Sr O O O Sr Sr O O Sr O", "tags": "0100101111100111011011101001101010000000011100100110101000010000011011102121121212222122211211122112222222111111122211111211211212121212222212111111111111111111", "positions_angstrom": [[6.782, 2.084, 7.403], [9.078, 8.441, 10.526], [2.41, 1.189, 8.201], [6.141, 0.869, 5.164], [0.811, 6.22, 12.274], [6.708, 7.78, 6.432], [5.305, 7.512, 12.045], [10.351, 0.814, 11.399], [10.288, 5.175, 9.711], [6.08, 8.743, 12.822], [5.95, 1.788, 15.535], [4.824, 8.987, 5.284], [7.979, 6.825, 6.85], [5.501, 8.878, 14.284], [4.505, 6.337, 9.681], [0.832, 6.069, 10.62], [10.348, 5.186, 8.085], [2.408, 0.408, 9.638], [8.332, 7.272, 9.71], [9.706, 1.882, 7.806], [1.257, 0.845, 10.668], [7.753, 8.581, 12.87], [8.833, 5.802, 10.105], [5.014, 4.557, 7.6], [5.13, 10.435, 10.579], [10.426, 5.354, 6.47], [1.465, 5.712, 6.018], [9.793, 3.612, 12.034], [2.155, 9.359, 9.22], [2.702, 5.34, 8.296], [10.19, 3.723, 10.434], [10.083, 3.88, 5.913], [10.256, 2.062, 12.421], [9.359, 0.531, 8.64], [7.016, 2.098, 5.79], [4.957, 0.007, 5.892], [5.346, 5.989, 5.342], [6.513, 0.741, 8.26], [1.21, 9.049, 7.924], [5.143, 7.518, 5.952], [9.977, 2.309, 6.259], [4.904, 8.988, 9.869], [9.999, 10.004, 12.318], [10.738, 4.728, 12.817], [9.336, 6.486, 5.974], [7.905, 10.429, 8.279], [3.684, 0.608, 10.595], [2.366, 6.455, 7.169], [0.948, 1.643, 5.924], [5.858, 10.105, 11.973], [6.079, 0.981, 9.786], [7.331, 5.355, 7.039], [10.099, 7.347, 12.684], [8.602, 1.874, 5.45], [4.261, 3.776, 9.994], [1.222, 7.476, 7.714], [6.362, 3.542, 5.39], [3.753, 7.246, 6.815], [2.174, 0.802, 6.604], [5.272, 7.506, 10.388], [5.979, 4.816, 6.32], [10.334, 9.829, 8.199], [5.356, 10.391, 7.489], [4.13, 4.898, 8.917], [1.809, 9.721, 6.576], [2.069, 6.681, 13.09], [5.126, 2.802, 14.471], [3.577, 0.885, 5.784], [9.257, 0.893, 10.214], [3.534, 2.693, 14.811], [9.228, 8.579, 12.12], [8.545, 7.534, 8.17], [7.91, 6.745, 21.47], [1.007, 8.175, 17.566], [2.658, 7.864, 21.767], [2.675, 8.046, 19.626], [2.659, 5.23, 19.311], [9.66, 2.612, 21.768], [10.066, 10.65, 18.634], [7.907, 9.271, 21.278], [4.356, 2.823, 17.662], [4.408, 5.28, 22.867], [4.4, 4.023, 21.284], [6.158, 9.236, 23.23], [2.657, 2.615, 21.768], [7.88, 8.303, 17.85], [6.16, 7.862, 21.762], [4.407, 10.529, 22.865], [2.66, 6.43, 23.297], [9.666, 2.622, 15.48], [1.149, 2.795, 17.504], [0.905, 9.27, 21.281], [8.118, 9.811, 19.061], [2.78, 1.544, 17.871], [4.419, 4.191, 19.145], [6.161, 6.428, 23.291], [0.906, 4.021, 21.286], [6.245, 10.594, 19.17], [6.171, 1.626, 17.677], [6.159, 2.613, 21.767], [9.659, 3.985, 23.239], [2.656, 9.237, 23.236], [6.158, 1.177, 23.294], [2.659, 1.179, 23.295], [4.408, 1.498, 21.475], [7.908, 4.02, 21.283], [6.122, 5.286, 19.464], [9.667, 7.033, 17.807], [7.765, 4.04, 19.159], [0.972, 3.956, 19.158], [4.485, 9.427, 19.079], [9.485, 6.996, 15.849], [7.957, 11.052, 17.316], [0.908, 10.526, 22.866], [7.909, 10.525, 22.864], [9.659, 1.175, 23.295], [7.358, 3.262, 17.391], [2.64, 10.572, 19.221], [5.987, 8.066, 19.645], [10.112, 1.037, 16.601], [9.737, 8.198, 19.623], [7.909, 1.496, 21.477], [2.682, 6.701, 17.904], [6.153, 6.768, 18.04], [9.657, 9.234, 23.233], [1.016, 9.348, 19.212], [4.464, 5.588, 17.604], [7.91, 5.279, 22.864], [6.155, 2.73, 19.602], [9.657, 6.428, 23.293], [8.19, 5.713, 18.122], [0.909, 5.277, 22.87], [2.656, 2.736, 19.637], [6.157, 3.988, 23.235], [5.716, 4.315, 14.346], [0.909, 1.494, 21.476], [0.91, 6.743, 21.477], [2.657, 3.987, 23.24], [9.66, 7.862, 21.764], [4.4, 9.273, 21.281], [9.618, 3.181, 19.594], [4.407, 6.747, 21.476], [9.639, 10.235, 15.235], [2.299, 6.276, 15.992], [4.451, 10.803, 17.388], [6.81, 7.276, 10.073], [3.93, 10.718, 15.051], [5.946, 3.834, 11.658], [0.878, 8.145, 15.064], [8.055, 1.564, 13.994], [7.695, 8.77, 15.586], [8.279, 3.678, 12.498], [6.524, 6.693, 16.075], [5.527, 2.053, 13.079], [4.481, 6.338, 14.948], [1.436, 3.965, 15.314], [4.341, 8.072, 17.581], [0.494, 5.574, 18.109], [7.957, 4.81, 15.608], [1.68, 11.015, 16.405]]}, "run_times": ["melt and quench of 2 cells with the learned potential PET-MAD, 64 runs (160 atoms): 2,060 to 5,392 s each on 4 vCPUs (AMD EPYC, Intel Xeon).", "r²SCAN relaxation, 127 runs (160 atoms): 83 to 706 s each on 16 vCPUs (AMD EPYC, Intel Xeon).", "HSE06 single point, 4 runs (160 atoms): 406 to 810 s each on 16 vCPUs (AMD EPYC, Intel Xeon)."]}